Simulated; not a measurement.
{"material": "amorphous SiO₂/largely crystalline HfO₂ with an oxide layer of 75% Mg and 25% Sc", "family": "dipole layers between amorphous silica and largely crystalline hafnia", "design": {"dopant": "Mg", "codopant": "Sc", "share": 25}, "added_cations_1e14_per_cm2": {"Mg": 5.44, "Sc": 1.81}, "method": "Learned potentials made this structure. NEP89 quenched the two films, and PET-MAD relaxed them, and then, with every mass set to 25 u, melted the middle of the stack at 5000 K, held it at 3200 K for 4.5 ps, cooled it to 1400 K in 9 ps and then to 100 K, and relaxed it. r²SCAN at 500 eV (PAW, Γ point, dipole correction) then relaxed it for up to 12 steps, towards 0.12 eV/Å. Atoms tagged 0 stayed where the potentials put them, and those tagged 2 moved as one body. The undoped stacks' and crystalline oxides' values were calculated beforehand in the DFT code, with the same PAW files. A threshold shift is the vacuum step of a blank, which is the same stack with a layer of HfO₂, less this stack's.", "check_against_measurements": "This method missed its check: for six elements, differences between mean shifts were 0.32 V off, where 0.25 was allowed and predicting no change gives 0.44. That supports a large change's direction, and not its size. The other quantities are unchecked. Measured with Sc alone, in other stacks: −0.05 V for a whole film of its oxide, with fixed charge taken out (Adachi et al., ECS Transactions 11(4), 157, 2007).", "limits": "There is no silicon channel, gate metal or fixed charge, and the layer was put at the interface by hand. The potentials have no explicit long-range electrostatics. PET-MAD's energies favour large dipoles more than r²SCAN's do, so it probably exaggerates differences between layers. The slab's free faces can set its gap. The melt's height is fixed by an assumed volume for each oxide, which the added thickness mostly repeats.", "note": "This is one small glass. Its step scatters from glass to glass by 0.6 to 1.2 V, depending on the layer, so only the mean of many is a prediction. A state's shares are as the DFT code divides it among the atoms, and another division would give other shares.", "zero_of_the_shifts": "The blank only adds HfO₂ to HfO₂, which should shift nothing, yet its vacuum step lies 0.26 ± 0.05 V from that of the stack with no layer, for an unknown cause. So the zero of these shifts is unsure by about that much, and those from the blank were mostly more negative than the measured ones.", "threshold_shift_of_all_cells_V": {"mean": -0.385, "standard_error": 0.079, "cells": 128, "mean_from_the_stack_with_no_layer": -0.121}, "r2SCAN": {"vacuum_step_hafnia_less_silica_eV": -0.196, "slab_gap_eV": 3.822, "highest_filled_state_shares": {"O": 0.96, "Si": 0.0, "Hf": 0.04, "Sc": 0.0, "Mg": 0.0}, "lowest_empty_state_shares": {"O": 0.6, "Si": 0.31, "Hf": 0.02, "Sc": 0.04, "Mg": 0.03}, "threshold_shift_V": -0.772, "largest_force_left_eV_per_angstrom": 0.682, "dopants": {"Mg": {"effective_coordination_number": 4.15, "oxygen_bond_angstrom": 2.019, "share_of_its_oxygens_on_Si": 0.38, "share_of_its_oxygens_on_Hf": 0.75}, "Sc": {"effective_coordination_number": 4.69, "oxygen_bond_angstrom": 2.062, "share_of_its_oxygens_on_Si": 0.5, "share_of_its_oxygens_on_Hf": 0.5}}, "Si_O_Si_bridges": 43, "oxygens_on_one_Si": 10, "O_O_bonds": 0}, "structure_from_the_learned_potentials": {"cell_angstrom": [10.5, 10.5, 28.0], "elements": "O O O Si O O Si O O Si Si Si O O Si Si O Si O Si O Si Si Si O O Si O Si O O O Si Si O O Si O O Si O O Si O O O O O O O O O O Si O Si Si O O Si O O O O O O O O Si O O O O Hf Hf O O O O O O O O Hf Hf O O Hf O O O Hf O O O O Hf Hf O O O O Hf O Hf O O O Hf O Hf Hf O O O O O Hf Hf Hf O O O Hf Hf O O Hf O Hf O O O Hf O Hf O O O O Hf O Hf O O O Sc O Sc O Mg Mg O Mg O Mg O O O Mg Mg", "tags": "01101111001111000100001000001101110101111011110100001100111001111000101021211221222121121211111111222211122221221211122112212211122222112112221111111111111111111", "positions_angstrom": [[9.99, 1.163, 5.323], [4.44, 0.075, 12.5], [3.885, 4.394, 12.968], [6.334, 0.602, 7.113], [10.448, 8.528, 9.278], [9.343, 4.998, 14.746], [9.172, 4.436, 13.227], [9.405, 9.78, 13.254], [8.33, 4.993, 7.816], [7.31, 4.896, 9.08], [10.407, 1.631, 9.223], [4.222, 8.987, 9.65], [8.995, 0.972, 9.66], [0.032, 2.86, 10.296], [10.016, 8.405, 7.704], [2.273, 7.023, 6.933], [2.165, 5.665, 6.035], [7.211, 6.379, 11.711], [5.89, 4.426, 8.399], [10.462, 2.546, 6.112], [2.137, 4.033, 8.105], [7.879, 7.685, 5.89], [3.423, 2.85, 12.695], [8.198, 4.75, 6.199], [9.816, 9.944, 7.203], [5.176, 10.099, 6.561], [4.969, 8.501, 6.783], [7.59, 0.715, 6.095], [4.956, 0.851, 11.17], [7.337, 6.062, 10.121], [8.616, 7.689, 7.327], [6.59, 1.088, 10.961], [0.861, 3.798, 11.271], [8.061, 8.794, 13.33], [2.608, 6.528, 8.458], [8.06, 5.21, 12.404], [9.007, 10.452, 5.878], [1.932, 2.895, 12.065], [3.814, 5.278, 10.421], [7.457, 1.433, 9.595], [0.934, 9.267, 11.65], [3.49, 7.952, 6.339], [4.127, 5.725, 11.991], [7.767, 7.861, 11.973], [7.562, 3.13, 9.557], [1.561, 10.126, 14.11], [8.546, 9.016, 5.126], [0.128, 4.637, 12.496], [6.987, 0.029, 8.478], [0.841, 7.789, 6.982], [8.214, 6.169, 5.356], [1.482, 3.083, 5.752], [4.836, 8.332, 10.967], [0.508, 9.222, 13.244], [6.249, 7.796, 6.045], [5.566, 3.624, 7.0], [2.563, 5.171, 9.306], [3.264, 6.845, 12.778], [1.0, 0.483, 9.554], [2.477, 4.132, 6.52], [10.492, 2.224, 7.695], [8.833, 2.869, 13.484], [4.46, 0.129, 9.803], [2.584, 8.905, 9.579], [4.374, 2.337, 11.489], [5.664, 2.043, 7.313], [4.088, 3.887, 6.372], [4.992, 8.235, 8.372], [1.111, 9.418, 10.042], [6.736, 4.058, 5.952], [1.362, 5.044, 10.382], [9.41, 3.754, 5.769], [3.52, 0.283, 20.86], [8.757, 0.222, 18.799], [2.108, 5.54, 21.345], [10.421, 3.934, 17.11], [2.395, 9.069, 19.212], [8.729, 2.041, 22.824], [8.731, 9.037, 22.826], [2.37, 5.45, 19.121], [0.993, 0.29, 21.06], [6.244, 3.792, 21.06], [0.671, 9.041, 22.872], [6.251, 5.572, 17.289], [10.024, 0.29, 22.452], [7.37, 0.148, 17.378], [10.033, 9.234, 18.414], [2.109, 9.04, 21.345], [3.458, 2.2, 14.21], [8.73, 5.542, 22.827], [4.879, 1.933, 18.943], [8.991, 3.923, 18.804], [7.959, 7.844, 14.566], [7.766, 3.845, 17.135], [7.612, 5.47, 19.21], [10.35, 1.678, 15.855], [3.916, 7.487, 18.809], [6.313, 1.924, 17.334], [8.772, 7.284, 20.867], [3.479, 9.038, 22.818], [8.772, 0.285, 20.869], [0.67, 2.041, 22.873], [8.992, 3.069, 15.634], [4.905, 9.271, 18.822], [1.298, 5.572, 17.396], [6.245, 0.292, 21.059], [3.519, 3.787, 20.862], [0.991, 3.79, 21.057], [4.772, 7.29, 22.447], [5.686, 6.187, 12.214], [7.36, 9.041, 21.352], [2.107, 2.041, 21.344], [7.677, 8.897, 19.276], [5.918, 2.04, 22.873], [7.868, 6.97, 17.13], [10.045, 1.904, 18.689], [7.554, 2.112, 19.146], [4.772, 0.289, 22.445], [10.024, 3.789, 22.451], [1.046, 2.116, 17.403], [2.312, 2.0, 19.152], [0.994, 7.289, 21.059], [6.245, 7.292, 21.061], [3.822, 3.721, 18.742], [4.772, 3.79, 22.446], [5.919, 5.54, 22.874], [4.093, 8.953, 14.755], [3.238, 0.237, 15.106], [2.648, 7.379, 17.24], [7.359, 2.041, 21.351], [3.477, 2.038, 22.815], [3.479, 5.541, 22.816], [0.672, 5.539, 22.871], [10.024, 7.289, 22.451], [0.066, 7.152, 16.984], [9.083, 7.304, 18.679], [3.521, 7.286, 20.86], [4.883, 5.545, 18.812], [2.137, 0.239, 16.938], [8.769, 3.788, 20.869], [7.36, 5.541, 21.354], [5.919, 9.042, 22.873], [3.653, 0.318, 18.634], [10.2, 5.585, 18.954], [6.84, 9.869, 13.325], [2.507, 3.619, 17.117], [3.899, 7.062, 15.617], [4.628, 0.743, 16.641], [5.019, 8.76, 12.862], [7.301, 1.968, 15.422], [7.699, 1.128, 13.665], [9.285, 6.932, 15.497], [5.177, 5.574, 15.504], [1.233, 8.839, 17.581], [5.149, 3.652, 17.1], [1.567, 6.221, 13.64], [5.267, 7.436, 17.18], [0.381, 7.714, 13.844], [2.301, 5.61, 15.38], [6.495, 8.905, 17.646], [3.805, 4.072, 15.475]]}, "structure_after_r2SCAN": {"cell_angstrom": [10.5, 10.5, 28.0], "elements": "O O O Si O O Si O O Si Si Si O O Si Si O Si O Si O Si Si Si O O Si O Si O O O Si Si O O Si O O Si O O Si O O O O O O O O O O Si O Si Si O O Si O O O O O O O O Si O O O O Hf Hf O O O O O O O O Hf Hf O O Hf O O O Hf O O O O Hf Hf O O O O Hf O Hf O O O Hf O Hf Hf O O O O O Hf Hf Hf O O O Hf Hf O O Hf O Hf O O O Hf O Hf O O O O Hf O Hf O O O Sc O Sc O Mg Mg O Mg O Mg O O O Mg Mg", "tags": "01101111001111000100001000001101110101111011110100001100111001111000101021211221222121121211111111222211122221221211122112212211122222112112221111111111111111111", "positions_angstrom": [[9.99, 1.163, 5.323], [4.599, 0.008, 12.509], [4.326, 4.073, 12.656], [6.334, 0.602, 7.113], [10.38, 8.489, 9.271], [9.146, 4.688, 14.458], [8.99, 4.177, 12.946], [9.556, 9.561, 12.991], [8.33, 4.993, 7.816], [7.31, 4.896, 9.08], [10.396, 1.598, 9.205], [4.11, 8.907, 9.574], [8.97, 0.993, 9.68], [0.121, 2.824, 10.235], [10.016, 8.405, 7.704], [2.273, 7.023, 6.933], [2.165, 5.665, 6.035], [7.199, 6.194, 11.683], [5.89, 4.426, 8.399], [10.462, 2.546, 6.112], [2.137, 4.033, 8.105], [7.879, 7.685, 5.89], [3.398, 2.766, 12.493], [8.198, 4.75, 6.199], [9.816, 9.944, 7.203], [5.176, 10.099, 6.561], [4.969, 8.501, 6.783], [7.59, 0.715, 6.095], [4.882, 0.756, 11.102], [7.286, 6.1, 10.062], [8.616, 7.689, 7.327], [6.512, 1.175, 10.953], [0.811, 3.892, 11.146], [8.212, 8.672, 13.216], [2.608, 6.528, 8.458], [7.713, 4.744, 12.173], [9.007, 10.452, 5.878], [1.921, 3.266, 12.107], [3.82, 5.176, 10.34], [7.437, 1.455, 9.579], [1.117, 8.994, 11.496], [3.49, 7.952, 6.339], [4.181, 5.528, 11.919], [8.03, 7.486, 12.058], [7.57, 3.138, 9.545], [1.653, 9.799, 13.877], [8.546, 9.016, 5.126], [-0.138, 4.667, 12.215], [6.987, 0.029, 8.478], [0.841, 7.789, 6.982], [8.214, 6.169, 5.356], [1.482, 3.083, 5.752], [4.446, 8.175, 10.94], [0.587, 8.925, 13.052], [6.249, 7.796, 6.045], [5.566, 3.624, 7.0], [2.559, 5.166, 9.276], [3.169, 6.38, 12.801], [0.948, 0.433, 9.554], [2.477, 4.132, 6.52], [10.492, 2.224, 7.695], [8.862, 2.57, 13.047], [4.531, -0.02, 9.75], [2.517, 8.956, 9.243], [3.98, 2.064, 11.184], [5.664, 2.043, 7.313], [4.088, 3.887, 6.372], [4.992, 8.235, 8.372], [1.105, 9.35, 9.938], [6.736, 4.058, 5.952], [1.297, 5.15, 10.282], [9.41, 3.754, 5.769], [3.492, -0.234, 20.394], [8.753, -0.265, 18.341], [2.08, 5.023, 20.879], [10.42, 3.443, 16.661], [2.404, 8.579, 18.749], [8.7, 1.524, 22.359], [8.702, 8.52, 22.36], [2.332, 4.922, 18.683], [0.965, -0.226, 20.594], [6.216, 3.275, 20.594], [0.643, 8.524, 22.406], [6.226, 5.1, 16.897], [9.996, -0.227, 21.986], [7.4, -0.29, 16.886], [10.05, 8.768, 17.976], [2.081, 8.523, 20.879], [3.404, 2.006, 13.929], [8.701, 5.025, 22.361], [4.877, 1.456, 18.515], [8.987, 3.426, 18.366], [7.996, 7.973, 14.601], [7.765, 3.311, 16.713], [7.565, 4.934, 18.757], [10.296, 1.174, 15.444], [3.936, 7.045, 18.344], [6.342, 1.479, 16.923], [8.744, 6.768, 20.402], [3.451, 8.521, 22.352], [8.744, -0.232, 20.403], [0.642, 1.524, 22.407], [8.988, 2.593, 15.206], [4.926, 8.821, 18.305], [1.262, 5.084, 16.987], [6.217, -0.224, 20.594], [3.491, 3.27, 20.396], [0.963, 3.273, 20.591], [4.744, 6.773, 21.981], [5.646, 6.299, 12.149], [7.332, 8.524, 20.887], [2.079, 1.524, 20.879], [7.664, 8.407, 18.785], [5.89, 1.523, 22.407], [7.874, 6.449, 16.723], [10.039, 1.412, 18.25], [7.548, 1.608, 18.705], [4.744, -0.228, 21.979], [9.996, 3.272, 21.985], [1.043, 1.621, 16.971], [2.29, 1.508, 18.721], [0.966, 6.772, 20.593], [6.217, 6.775, 20.596], [3.809, 3.235, 18.327], [4.744, 3.273, 21.98], [5.891, 5.023, 22.408], [4.196, 8.592, 14.414], [3.393, -0.072, 14.708], [2.66, 6.897, 16.789], [7.331, 1.524, 20.886], [3.449, 1.521, 22.35], [3.451, 5.024, 22.351], [0.644, 5.022, 22.406], [9.996, 6.772, 21.985], [0.07, 6.698, 16.593], [9.088, 6.841, 18.256], [3.493, 6.769, 20.394], [4.84, 5.092, 18.378], [2.199, -0.179, 16.524], [8.741, 3.272, 20.403], [7.331, 5.024, 20.888], [5.89, 8.525, 22.407], [3.657, -0.152, 18.214], [10.164, 5.094, 18.522], [6.989, 9.667, 12.855], [2.504, 3.108, 16.713], [3.862, 6.597, 15.138], [4.687, 0.354, 16.193], [5.202, 8.597, 12.693], [7.245, 1.603, 14.921], [7.449, 1.058, 13.062], [9.206, 6.631, 15.186], [5.129, 5.108, 15.09], [1.251, 8.377, 17.114], [5.162, 3.204, 16.708], [1.39, 5.824, 13.433], [5.287, 6.958, 16.72], [0.354, 7.422, 13.631], [2.216, 5.094, 15.039], [6.547, 8.432, 17.074], [3.782, 3.632, 15.211]]}, "run_times": ["melt and quench of 2 cells with the learned potential PET-MAD, 64 runs (161 atoms): 1,972 to 5,791 s each on 4 vCPUs (AMD EPYC, Intel Xeon).", "r²SCAN relaxation, 128 runs (161 atoms): 85 to 767 s each on 16 vCPUs (AMD EPYC, Intel Xeon).", "HSE06 single point, 4 runs (161 atoms): 411 to 1,130 s each on 16 vCPUs (AMD EPYC, Intel Xeon)."]}